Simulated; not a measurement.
{"formula": "LaAuGe3", "space_group": "I4mm", "property": "Mössbauer parameters", "of": {"nucleus": "197Au"}, "method": {"name": "r²SCAN", "program": "dft", "known_error": "Those of linear gold(I) were 11 to 38% too small, and those of square-planar gold(III) up to 1.9 mm/s off, most of all where the measured one is near zero."}, "notes": ["Spin–orbit coupling is left out, which can move the gradients at and beside Au. In our tests it moved some heavy elements' by next to nothing, and Bi's in Bi₂Se₃ by over half.", "The line was fitted to shifts from −1.47 to +2.45 mm/s, so one outside that range may be further off."], "structure": {"cell": {"a": 4.722, "c": 9.553}, "sites": [["La", "2a", 0, 0, 0], ["Au", "2a", 0, 0, 0.3675], ["Ge", "2a", 0, 0, 0.632], ["Ge", "4b", 0, 0.5, 0.2487]], "relaxed_in": "r²SCAN", "starting_structure": "a calculated one from the Alexandria database"}, "values": {"sites": {"Au": {"isomer_shift_mm_per_s": null, "quadrupole_splitting_mm_per_s": -0.82, "Vzz_1e21_V_per_m2": -7.73, "asymmetry": 0, "Vzz_axis": "along c (towards a neighbouring Ge)"}}}, "ground_state": {"method": "r²SCAN", "program": "dft", "energy_above_hull_meV_per_atom": 102, "magnetic_order": "none"}, "notes_on_the_results": {"notes": ["The parameters are for atoms at rest. Velocities are for the γ ray of 77.3 keV. The splitting has the sign of eQVzz, for the ground level's tabulated quadrupole moment Q of +547 mb (Stone, IAEA, INDC(NDS)-0833, 2021).", "At Au the isomer shift comes out as +2.80 mm/s.", "By Löwdin's projections in the DFT code, Au's d orbitals hold 9.52 electrons, and dxy + dx²−y² − (dxz + dyz)/2 − dz² is −0.01, with z along the axis of Vzz. These counts move charge from anions to cations, so they compare only between sites with like neighbours, and to about 0.03 electron. A positive imbalance makes Vzz more positive, but uneven p orbitals, which aren't counted, often outweigh it.", "The isomer shift is against a source in Pt, from the density at the nucleus by a straight line that is fitted to the measured shifts of 12 sites. It misses those by nearly a fifth of their range, so the shift isn't given as a value."]}, "run_times": {"this_property": ["r²SCAN single point with electric field gradients (5 atoms, 3,456 k-points): 1.8 min on 4 vCPUs (Intel Xeon).", "r²SCAN single point with electric field gradients on a coarser k-mesh as a check (5 atoms, 2,025 k-points): 32 s on 4 vCPUs (Intel Xeon).", "r²SCAN single point (5 atoms, 864 k-points): 22 s on 4 vCPUs (AMD EPYC).", "Together these used 11 vCPU-minutes."]}}